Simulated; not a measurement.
{"formula": "KSr2Cd2Sb3", "space_group": "Pnma", "property": "effective masses", "method": {"name": "r²SCAN+rVV10 without spin–orbit coupling or phonons, as the bare bands' conductivity masses, averaged over each edge's carriers at 300 K", "program": "The DFT code and BoltzTraP2 26.3.1", "known_error": "In our tests against HSE06 with spin–orbit coupling, r²SCAN's mean masses were 8% off for the electrons of 12 semiconductors and 13% off for the holes of nine, which were mostly too light."}, "notes": ["A carrier's mass is the harmonic mean over directions.", "The distance to the next band is the least at one k-point, among the states within 0.1 eV of the edge.", "Spin–orbit coupling on its heavy atoms can change the masses markedly.", "The remaining notes are on the crystal's structure and ground state.", "The ground state's band edges weren't searched for again with spin–orbit coupling, so its gap with that may be too wide. The ground state's two gaps alone don't show whether spin–orbit coupling has inverted the bands.", "With spin–orbit coupling a gap in r²SCAN+rVV10 is usually too narrow, unless the bands are inverted, so it needn't be nearer the real one than the gap without."], "caution": "The crystal's structure or ground state is in some doubt; see the notes after the results.", "structure": {"cell": {"a": 12.703, "b": 4.841, "c": 16.355}, "sites": [["K", "4c", 0.0923, 0.25, 0.0481], ["Sr", "4c", 0.1344, 0.25, 0.7823], ["Sr", "4c", 0.399, 0.25, 0.9251], ["Cd", "4c", 0.1308, 0.25, 0.2821], ["Cd", "4c", 0.1994, 0.25, 0.5779], ["Sb", "4c", 0.29, 0.25, 0.416], ["Sb", "4c", 0.3758, 0.25, 0.6928], ["Sb", "4c", 0.4202, 0.25, 0.1287]], "relaxed_in": "r²SCAN+rVV10", "starting_structure": "a calculated one from the Materials Project"}, "values": {"electron_mass_mₑ": 0.27, "electron_masses_by_direction_mₑ": {"along b": 0.12, "along c": 0.49, "along a": 0.79}, "electron_density_of_states_mass_mₑ": 0.36, "effective_density_of_conduction_states_at_300_K_per_cm3": 5.5e+18, "conduction_bottom_at": "Γ", "distance_to_the_next_conduction_band_eV": 0.37, "hole_mass_mₑ": 0.47, "hole_masses_by_direction_mₑ": {"along b": 0.27, "along a": 0.6, "along c": 0.9}, "hole_density_of_states_mass_mₑ": 0.58, "effective_density_of_valence_states_at_300_K_per_cm3": 1.1e+19, "valence_top_at": "Γ", "distance_to_the_next_valence_band_eV": 0.0}, "ground_state": {"method": "r²SCAN+rVV10", "program": "dft", "energy_above_hull_meV_per_atom": 0, "magnetic_order": "none"}, "notes_on_the_results": {"notes": ["The remaining notes are on the crystal's structure and ground state.", "In r²SCAN+rVV10, a gap as narrow as this crystal's is often half the real one, or less."]}, "run_times": {"this_property": ["r²SCAN+rVV10 single point with band energies, 6 runs (32 atoms, 24 k-points): from 28 s (bands at 18 k-points) to 3.1 min (bands at 320 k-points) on 16 vCPUs (AMD EPYC), summing to 9.7 min.", "BoltzTraP2, band interpolation and Boltzmann transport (32 atoms, 7 bands, 369 irreducible k-points): 4 s on 4 vCPUs (AMD EPYC).", "Together these used 2.6 vCPU-hours."]}}